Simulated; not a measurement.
{"formula": "Ti2O", "space_group": "Pnnm", "property": "band gap", "method": {"name": "HSE06, without phonons or spin–orbit coupling", "program": "dft", "known_error": "In our tests HSE06 closed several narrow gaps, of up to 0.3 eV, and an optical one of 0.75 eV. A zero can also be false where the real crystal has a lower symmetry."}, "notes": ["The calculation keeps the crystal's symmetry, so it could miss a gap that needs orbitals or charges to order, or atoms to pair."], "values": {"band_gap_eV": 0.0}, "structure": {"cell": {"a": 4.76, "b": 5.108, "c": 8.936}, "sites": [["Ti", "4g", 0.2712, 0.3246, 0], ["Ti", "8h", 0.2439, 0.3364, 0.3299], ["O", "2a", 0, 0, 0], ["O", "4f", 0, 0.5, 0.1578]], "relaxed_in": "r²SCAN", "starting_structure": "a guess, made by putting other elements into another crystal's structure, and relaxing or resizing it with learned potentials"}, "ground_state": {"method": "r²SCAN", "program": "dft", "energy_above_hull_meV_per_atom": 0, "band_gap_eV": 0.0, "magnetic_order": "none"}, "run_times": {"this_property": ["HSE06 single point with band energies (18 atoms, 64 k-points, bands at 4 k-points): 40 s on 16 vCPUs (AMD EPYC).", "HSE06 single point (18 atoms, 64 k-points): 22 s on 16 vCPUs (AMD EPYC).", "Together these used 17 vCPU-minutes."]}}